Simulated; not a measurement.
{"formula": "C28H8F10S4", "space_group": "P-1", "property": "electric field gradients and quadrupole couplings", "method": {"name": "r²SCAN+rVV10", "program": "dft", "known_error": "In our tests on 74 crystals, 83 quadrupole couplings of various elements lay typically 10% from the measured ones, and within 25% four times in five, though small ones can be far off."}, "notes": ["The gradients are for atoms at rest. Vzz is the tensor's principal value of largest size. A coupling is the size of eQVzz/h, for the isotope's tabulated quadrupole moment Q (Stone, IAEA, INDC(NDS)-0833, 2021). A site's number counts its element's sites in the structure's order.", "Our tests had no ²H. Where water or a CH₃, NH₃ or NH₄ group turns, a measured coupling is an average, and can be far smaller."], "caution": "Some of these results are doubtful; see the notes after them.", "values": {"sites": {"C1": {"Vzz_1e21_V_per_m2": 4.08, "asymmetry": 0.46}, "C2": {"Vzz_1e21_V_per_m2": 0.9, "asymmetry": 0.39}, "C3": {"Vzz_1e21_V_per_m2": -2.0, "asymmetry": 0.51}, "C4": {"Vzz_1e21_V_per_m2": 1.65, "asymmetry": 0.92}, "C5": {"Vzz_1e21_V_per_m2": 4.36, "asymmetry": 0.42}, "C6": {"Vzz_1e21_V_per_m2": -1.83, "asymmetry": 0.53}, "C7": {"Vzz_1e21_V_per_m2": -1.87, "asymmetry": 0.18}, "C8": {"Vzz_1e21_V_per_m2": 4.11, "asymmetry": 0.48}, "C9": {"Vzz_1e21_V_per_m2": 4.29, "asymmetry": 0.45}, "C10": {"Vzz_1e21_V_per_m2": 1.92, "asymmetry": 0.26}, "C11": {"Vzz_1e21_V_per_m2": 2.37, "asymmetry": 0.44}, "C12": {"Vzz_1e21_V_per_m2": 1.99, "asymmetry": 0.29}, "C13": {"Vzz_1e21_V_per_m2": 4.2, "asymmetry": 0.43}, "C14": {"Vzz_1e21_V_per_m2": 1.94, "asymmetry": 0.33}, "H1": {"Vzz_1e21_V_per_m2": 2.89, "asymmetry": 0.07, "isotope": "2H", "quadrupole_coupling_size_MHz": 0.199, "highest_NQR_line_MHz": 0.153}, "H2": {"Vzz_1e21_V_per_m2": 2.96, "asymmetry": 0.06, "isotope": "2H", "quadrupole_coupling_size_MHz": 0.204, "highest_NQR_line_MHz": 0.157}, "H3": {"Vzz_1e21_V_per_m2": 2.9, "asymmetry": 0.07, "isotope": "2H", "quadrupole_coupling_size_MHz": 0.2, "highest_NQR_line_MHz": 0.154}, "H4": {"Vzz_1e21_V_per_m2": 2.92, "asymmetry": 0.07, "isotope": "2H", "quadrupole_coupling_size_MHz": 0.202, "highest_NQR_line_MHz": 0.155}, "S1": {"Vzz_1e21_V_per_m2": 17.3, "asymmetry": 0.65, "Vzz_axis": "at 44° to its shortest bond (to C)", "isotope": "33S", "quadrupole_coupling_size_MHz": 29.1, "highest_NQR_line_MHz": 15.5}, "S2": {"Vzz_1e21_V_per_m2": 17.2, "asymmetry": 0.71, "Vzz_axis": "at 44° to its shortest bond (to C)", "isotope": "33S", "quadrupole_coupling_size_MHz": 28.9, "highest_NQR_line_MHz": 15.6}, "F1": {"Vzz_1e21_V_per_m2": 29.2, "asymmetry": 0.13}, "F2": {"Vzz_1e21_V_per_m2": 28.4, "asymmetry": 0.15}, "F3": {"Vzz_1e21_V_per_m2": 29.1, "asymmetry": 0.15}, "F4": {"Vzz_1e21_V_per_m2": 28.2, "asymmetry": 0.12}, "F5": {"Vzz_1e21_V_per_m2": 29.1, "asymmetry": 0.12}}}, "structure": {"cell": {"a": 6.278, "b": 7.502, "c": 12.456, "alpha": 88.81, "beta": 78.7, "gamma": 81.65}, "sites": [["C", "2i", 0.0066, 0.0951, 0.1859], ["C", "2i", 0.0205, 0.1739, 0.3745], ["C", "2i", 0.0577, 0.5011, 0.044], ["C", "2i", 0.0851, 0.7469, 0.5197], ["C", "2i", 0.0893, 0.8259, 0.7136], ["C", "2i", 0.1657, 0.5586, 0.2217], ["C", "2i", 0.1723, 0.6179, 0.3295], ["C", "2i", 0.222, 0.0102, 0.1682], ["C", "2i", 0.239, 0.0895, 0.3516], ["C", "2i", 0.2662, 0.418, 0.0508], ["C", "2i", 0.3063, 0.6865, 0.4824], ["C", "2i", 0.3274, 0.4509, 0.1502], ["C", "2i", 0.3384, 0.0091, 0.252], ["C", "2i", 0.3552, 0.6147, 0.3763], ["H", "2i", 0.371, 0.3352, 0.9855], ["H", "2i", 0.4304, 0.697, 0.5296], ["H", "2i", 0.4838, 0.3957, 0.1703], ["H", "2i", 0.52, 0.5665, 0.3333], ["S", "2i", 0.0612, 0.2882, 0.5812], ["S", "2i", 0.0624, 0.3787, 0.8369], ["F", "2i", 0.1064, 0.8963, 0.8943], ["F", "2i", 0.2969, 0.7446, 0.7041], ["F", "2i", 0.3164, 0.9333, 0.0723], ["F", "2i", 0.3613, 0.0821, 0.4288], ["F", "2i", 0.4542, 0.0709, 0.7635]], "relaxed_in": "r²SCAN+rVV10", "starting_structure": "a measured one from the Crystallography Open Database"}, "ground_state": {"method": "r²SCAN+rVV10", "program": "dft", "energy_above_hull_meV_per_atom": 331, "magnetic_order": "none"}, "notes_on_the_results": {"notes": ["By Löwdin's projections, S1's p orbital along the axis of Vzz holds 0.96 electrons, and the two across it 1.50 each on average; S2's p orbital along the axis of Vzz holds 0.97 electrons, and the two across it 1.51 each on average. These counts move charge from anions to cations, so they compare only between sites with like neighbours, and to about 0.03 electron. In our tests such counts followed large changes of a gradient, but not always those of about 10%.", "Where the asymmetry is near 1, Vzz's sign and axis say little.", "The remaining notes are on the crystal's structure and ground state.", "In our tests on crystals of molecules, so narrow a gap in r²SCAN+rVV10 was typically 25 to 40% narrower than HSE06's, which may itself be too narrow."]}, "run_times": {"this_property": ["r²SCAN+rVV10 single point with electric field gradients (50 atoms, 72 k-points): 27 s on 16 vCPUs (AMD EPYC).", "r²SCAN+rVV10 single point (50 atoms, 72 k-points): 47 s on 16 vCPUs (AMD EPYC).", "Together these used 20 vCPU-minutes."]}}